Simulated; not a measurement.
{"formula": "LiHC2O2", "space_group": "P-1", "property": "phonon spectrum", "method": {"name": "harmonic phonons by finite displacements in r²SCAN", "program": "The DFT code for the forces and phonopy 4.13 for the interpolation, with our own scripts for the force constants and sums", "known_error": "In our tests of r²SCAN on insulators without moments, the highest optical frequency at Γ, without any longitudinal shift, was typically 1.3% from the measured one (91 crystals) and the entropy at 298 K 1.2% (62), with nine in ten within about 6 and 4%, but one soft polar mode was 30% too low."}, "notes": ["The force constants are from frozen waves at 12 distinct wavevectors, on a superlattice that is at least 10 Å across.", "The LO–TO splitting is from Born charges and ε∞ found by perturbation theory with r²SCAN.", "The sums over the modes are given whether or not the crystal survives to each temperature, and leave out anharmonicity and thermal expansion.", "An instability between the calculated wavevectors could be missed, as could a weak one to a uniform strain.", "The Debye temperature is that of a Debye spectrum with the same mean frequency, and can lie far from the usual one, which rests on the sound waves.", "The dispersion's lines are in the reciprocal axes of the conventional cell, and run from Γ up to the wave that doubles the primitive cell. A point with * is interpolated, which is least sure for the lowest branches, and can make a real mode imaginary. At ζ = 0 the longitudinal modes have their shift for that direction.", "Wavevectors q are in the reciprocal axes of the conventional cell.", "The remaining notes are on the crystal's structure and ground state.", "The gap in r²SCAN is typically 20 to 30% too narrow, by our tests."], "structure": {"cell": {"a": 3.329, "b": 4.932, "c": 7.445, "alpha": 77.04, "beta": 86.69, "gamma": 78.76}, "sites": [["Li", "2i", 0.0504, 0.3222, 0.3779], ["H", "2i", 0.3568, 0.3225, 0.9499], ["C", "2i", 0.3, 0.0619, 0.7527], ["C", "2i", 0.4175, 0.1058, 0.9323], ["O", "2i", 0.0968, 0.2726, 0.6457], ["O", "2i", 0.3971, 0.8182, 0.7165]], "relaxed_in": "r²SCAN", "starting_structure": "a measured one from the Crystallography Open Database"}, "values": {"has_imaginary_modes": false, "highest_frequency_cm-1": 3177, "optical_frequencies_at_gamma_cm-1": [108, 112, 146, 179, 180, 182, 212, 302, 361, 367, 395, 413, 452, 453, 511, 592, 660, 683, 788, 816, 932, 981, 1000, 1010, 1230, 1293, 1400, 1449, 1578, 1586, 1690, 3171, 3177], "frequencies_at_zone_boundary_cm-1": {"q = (0, 0, 1/2)": [52, 68, 74, 106, 135, 152, 169, 189, 190, 218, 272, 362, 371, 402, 403, 448, 474, 555, 601, 659, 695, 779, 818, 932, 985, 1000, 1011, 1230, 1293, 1448, 1454, 1580, 1590, 1692, 3171, 3177], "q = (0, 1/2, 0)": [65, 93, 105, 129, 135, 164, 174, 176, 203, 223, 305, 346, 357, 382, 382, 476, 503, 510, 592, 658, 688, 795, 816, 928, 988, 997, 1018, 1232, 1301, 1392, 1445, 1600, 1675, 1692, 3172, 3176], "q = (0, 1/2, 1/2)": [81, 92, 103, 118, 118, 147, 172, 193, 199, 219, 284, 348, 374, 382, 409, 446, 474, 542, 591, 656, 708, 778, 817, 928, 990, 998, 1018, 1230, 1300, 1408, 1444, 1604, 1652, 1713, 3172, 3176], "q = (1/2, 0, 1/2)": [88, 92, 150, 162, 165, 181, 197, 226, 236, 293, 309, 369, 370, 409, 420, 457, 460, 492, 591, 673, 689, 780, 828, 934, 983, 1000, 1031, 1228, 1291, 1392, 1427, 1561, 1580, 1694, 3171, 3175], "q = (1/2, 1/2, 0)": [94, 112, 144, 169, 171, 191, 195, 219, 226, 267, 298, 331, 398, 419, 425, 439, 462, 496, 590, 682, 692, 779, 827, 936, 985, 996, 1019, 1232, 1300, 1388, 1432, 1572, 1580, 1692, 3170, 3175], "q = (1/2, 1/2, 1/2)": [114, 124, 144, 155, 172, 194, 200, 210, 228, 276, 312, 347, 353, 417, 425, 437, 481, 492, 592, 679, 687, 778, 828, 936, 986, 997, 1019, 1233, 1299, 1396, 1428, 1568, 1585, 1691, 3170, 3176], "q = (1/2, 0, 0)": [118, 128, 154, 165, 173, 174, 203, 231, 248, 277, 291, 344, 382, 397, 415, 456, 468, 499, 597, 675, 687, 781, 827, 934, 984, 999, 1031, 1229, 1291, 1390, 1427, 1564, 1581, 1693, 3171, 3175]}, "dispersion_cm-1": {"(ζ, 0, 0)": {"ζ = 0": [0, 0, 0, 108, 112, 146, 179, 180, 189, 212, 302, 361, 382, 395, 452, 452, 471, 511, 593, 660, 685, 788, 825, 932, 982, 1000, 1015, 1231, 1293, 1408, 1449, 1578, 1611, 1690, 3171, 3177], "ζ = 1/4*": [88, 95, 128, 135, 148, 175, 189, 205, 215, 237, 302, 351, 380, 397, 423, 461, 473, 503, 595, 669, 686, 783, 827, 932, 983, 999, 1024, 1230, 1292, 1398, 1435, 1570, 1600, 1692, 3171, 3176], "ζ = 1/2": [118, 128, 154, 165, 173, 174, 203, 231, 248, 277, 291, 344, 382, 397, 415, 456, 468, 499, 597, 675, 687, 781, 827, 934, 984, 999, 1031, 1229, 1291, 1390, 1427, 1564, 1581, 1693, 3171, 3175]}, "(0, ζ, 0)": {"ζ = 0": [0, 0, 0, 108, 112, 146, 179, 180, 182, 215, 302, 361, 372, 395, 437, 452, 496, 511, 607, 660, 686, 788, 816, 932, 981, 1000, 1011, 1231, 1293, 1400, 1449, 1578, 1664, 1690, 3171, 3177], "ζ = 1/4*": [33, 68, 96, 116, 129, 156, 165, 176, 192, 218, 306, 353, 368, 387, 397, 477, 498, 510, 600, 659, 686, 792, 816, 930, 984, 998, 1015, 1231, 1297, 1396, 1448, 1589, 1669, 1691, 3172, 3177], "ζ = 1/2": [65, 93, 105, 129, 135, 164, 174, 176, 203, 223, 305, 346, 357, 382, 382, 476, 503, 510, 592, 658, 688, 795, 816, 928, 988, 997, 1018, 1232, 1301, 1392, 1445, 1600, 1675, 1692, 3172, 3176]}, "(0, 0, ζ)": {"ζ = 0": [0, 0, 0, 108, 112, 146, 179, 180, 182, 217, 302, 361, 374, 395, 425, 452, 509, 511, 594, 660, 696, 788, 817, 932, 982, 1000, 1011, 1230, 1293, 1449, 1453, 1578, 1593, 1690, 3171, 3177], "ζ = 1/4*": [28, 41, 87, 108, 113, 149, 166, 186, 195, 204, 295, 362, 375, 390, 418, 444, 488, 542, 597, 660, 695, 784, 817, 932, 984, 1000, 1011, 1230, 1293, 1449, 1454, 1579, 1592, 1691, 3171, 3177], "ζ = 1/2": [52, 68, 74, 106, 135, 152, 169, 189, 190, 218, 272, 362, 371, 402, 403, 448, 474, 555, 601, 659, 695, 779, 818, 932, 985, 1000, 1011, 1230, 1293, 1448, 1454, 1580, 1590, 1692, 3171, 3177]}}, "density_of_states": {"bin_width_cm-1": 200, "percent_of_modes": [21, 17, 15, 8, 11, 3, 7, 8, 4, 0, 0, 0, 0, 0, 0, 6]}, "mean_frequency_cm-1": 805, "mean_frequency_by_element_cm-1": {"Li": 396, "H": 1634, "C": 903, "O": 497}, "debye_temperature_of_the_mean_frequency_K": 1544, "widest_gap_cm-1": 1457, "branch_groups": [{"branches": 11, "range_cm-1": [0, 314], "kinetic_energy_percent": {"O": 59, "C": 29}}, {"branches": 7, "range_cm-1": [330, 555], "kinetic_energy_percent": {"Li": 74, "O": 20}}, {"branches": 1, "range_cm-1": [590, 607], "kinetic_energy_percent": {"O": 45, "C": 40, "H": 11}}, {"branches": 2, "range_cm-1": [656, 708], "kinetic_energy_percent": {"C": 47, "O": 37, "H": 15}}, {"branches": 1, "range_cm-1": [776, 795], "kinetic_energy_percent": {"O": 54, "C": 38}}, {"branches": 1, "range_cm-1": [816, 830], "kinetic_energy_percent": {"C": 85, "O": 13}}, {"branches": 1, "range_cm-1": [928, 936], "kinetic_energy_percent": {"C": 64, "H": 33}}, {"branches": 2, "range_cm-1": [981, 1000], "kinetic_energy_percent": {"O": 44, "C": 43, "H": 13}}, {"branches": 1, "range_cm-1": [1010, 1031], "kinetic_energy_percent": {"H": 90}}, {"branches": 1, "range_cm-1": [1228, 1233], "kinetic_energy_percent": {"H": 77, "C": 17}}, {"branches": 1, "range_cm-1": [1291, 1301], "kinetic_energy_percent": {"H": 71, "C": 27}}, {"branches": 2, "range_cm-1": [1388, 1468], "kinetic_energy_percent": {"C": 64, "O": 35}}, {"branches": 2, "range_cm-1": [1561, 1675], "kinetic_energy_percent": {"C": 72, "O": 27}}, {"branches": 1, "range_cm-1": [1690, 1713], "kinetic_energy_percent": {"C": 90}}, {"branches": 2, "range_cm-1": [3170, 3177], "kinetic_energy_percent": {"H": 92}}], "zero_point_energy_meV_per_atom": 149.7, "vibrational_free_energy_meV_per_atom": {"50 K": 150, "100 K": 149, "200 K": 143, "298 K": 132, "600 K": 74, "1000 K": -46}, "vibrational_entropy_J_per_K_mol_atoms": {"50 K": 0.8, "100 K": 3.1, "200 K": 8.2, "298 K": 12.7, "600 K": 23.6, "1000 K": 33.9}, "isochoric_heat_capacity_J_per_K_mol_atoms": {"50 K": 1.9, "100 K": 5.1, "200 K": 9.7, "298 K": 12.8, "600 K": 18.4, "1000 K": 21.5}, "isochoric_specific_heat_at_298_K_J_per_g_K": 1.2, "mean_on_site_force_constant_N_per_m": {"Li": 69, "H": 226, "C": 840, "O": 415}, "rms_displacement_along_one_axis_at_298_K_Å": {"Li": 0.129, "H": 0.207, "C": 0.111, "O": 0.124}, "rms_displacement_along_one_axis_at_0_K_Å": {"Li": 0.085, "H": 0.146, "C": 0.061, "O": 0.067}, "rms_displacement_by_axis_at_298_K_Å": {"Li": {"a": 0.145, "b": 0.123, "c": 0.118}, "H": {"a": 0.279, "b": 0.141, "c": 0.171}, "C": {"a": 0.128, "b": 0.108, "c": 0.094}, "O": {"a": 0.145, "b": 0.116, "c": 0.111}}}, "ground_state": {"method": "r²SCAN", "program": "dft", "energy_above_hull_meV_per_atom": 159, "magnetic_order": "none"}, "notes_on_the_results": {"notes": ["The optical frequencies at Γ are without the shift of the longitudinal modes, which takes none above the highest.", "The zone's boundary is listed only where a wave doubles the cell. The softest mode there has 67% of its kinetic energy on O, 17% on C and 15% on Li, and moves the atoms mostly along a."]}, "run_times": {"this_property": ["r²SCAN single point, 37 runs (12 atoms, 128 k-points): 8 to 13 s each on 4 vCPUs (AMD EPYC), summing to 6.7 min.", "r²SCAN single point, 198 runs: from 5 s (24 atoms, 64 k-points) to 17 s (48 atoms, 32 k-points) on 16 vCPUs (AMD EPYC), summing to 27 min.", "r²SCAN DFPT permittivity and Born charges with their ground state (12 atoms, 100 k-points, further k-points of its own for the field's response): 8 s on 16 vCPUs (AMD EPYC).", "phonopy, phonon spectrum and thermal properties from given force constants (12 atoms): 6 s on 4 vCPUs (AMD EPYC).", "phonopy, phonon density of states from given force constants (12 atoms): 3 s on 4 vCPUs (AMD EPYC).", "phonopy, phonon dispersion from given force constants (12 atoms): 2 s on 4 vCPUs (AMD EPYC).", "Together these used 7.6 vCPU-hours."]}}